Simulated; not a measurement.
{"series": "SiH3OC(CH3)(CHC(CH3)(O))*, on the clean faces of conductors", "what_changes": "the face", "about": "These values are gathered from the members' own records, and the series may have further members that aren't given here. A pair of members is compared in the methods that have both. The methods disagree on it if two put it in opposite orders, each by more than any stated margin, and it's otherwise too close to tell if one is within that margin. Signs are counted likewise. A percentage is null where the mean size is within the margin. Agreement between methods doesn't show that they're right.", "quantities": [{"quantity": "the energy of SiH3OC(CH3)(CHC(CH3)(O))(g) → SiH3OC(CH3)(CHC(CH3)(O))*, in eV", "methods_and_checks": ["Plane-wave PAW DFT. rev-vdW-DF2 made the structures and vibrations, from starts that learned potentials proposed, and r²SCAN+rVV10, optB88-vdW and RPBE are single points on those structures. optB88-vdW is close kin to rev-vdW-DF2, so their agreement shows little, and RPBE has no dispersion, so it binds large fragments too weakly. A star marks what is adsorbed. Each fragment is alone in its cell on a clean face, where a film that grows is crowded and rough. Energies are electronic, with no zero-point energy unless they say so. Against 9 binding energies of H, O and small molecules on Ru, Rh and Ir, derived from measurements, the mean absolute error was 0.33 eV (29% of the mean size) in rev-vdW-DF2, 0.49 (43%) in r²SCAN+rVV10, 0.33 (29%) in optB88-vdW and 0.29 (25%) in RPBE. In rev-vdW-DF2, all of them were too strong. RPBE's error is mostly that of NH₃ and two alkanes, which it binds too weakly or not at all. In rev-vdW-DF2, 7 differences between them of over 0.2 eV (0.61 on average) were 25% off, and 100% had the right sign. So rev-vdW-DF2 missed our pass mark (0.2 eV and 25%, with differences under 50% off and 85% right in sign). Trends between faces are barely tested. No measured case had a halogen, a precursor or a large ligand, or was on Mo or a compound."], "members": [{"member": "Co(0001)", "note": "In DFT 2 of its 5 starts didn't stay whole, and the lowest of those became SiH2OC(CH3)(CHC(CH3)(O))* + H*, so this minimum may be a high and short-lived one, whose energy is no guide to how strongly the face binds it.", "rev-vdW-DF2": -0.89, "r²SCAN+rVV10": -1.18, "optB88-vdW": -1.04, "RPBE": 0.5}, {"member": "CoSi(100)", "rev-vdW-DF2": -2.9, "r²SCAN+rVV10": -3.3, "optB88-vdW": -2.84, "RPBE": -1.02}, {"member": "CoSi₂(110)", "note": "In DFT 1 of its 5 starts didn't stay whole, and the lowest of those became SiH2OC(CH3)(CHC(CH3)(O))* + H*, so this minimum may be a high and short-lived one, whose energy is no guide to how strongly the face binds it.", "rev-vdW-DF2": -1.84, "r²SCAN+rVV10": -2.04, "optB88-vdW": -1.95, "RPBE": -0.19}, {"member": "CoSi₂(111)", "rev-vdW-DF2": -1.13, "r²SCAN+rVV10": -1.41, "optB88-vdW": -1.25, "RPBE": 0.44}, {"member": "CsCl-type RuSi(110)", "rev-vdW-DF2": -2.21, "r²SCAN+rVV10": -2.38, "optB88-vdW": -2.08, "RPBE": -0.24}, {"member": "Cu(111)", "note": "In DFT 1 of its 5 starts didn't stay whole, and the lowest of those became SiH2OC(CH3)(CHC(CH3)(O))* + H*, so this minimum may be a high and short-lived one, whose energy is no guide to how strongly the face binds it.", "rev-vdW-DF2": -0.69, "r²SCAN+rVV10": -1.25, "optB88-vdW": -0.7, "RPBE": 0.87}, {"member": "Ir(100)", "rev-vdW-DF2": -2.09, "r²SCAN+rVV10": -2.53, "optB88-vdW": -2.08, "RPBE": -0.05}, {"member": "Ir(111)", "rev-vdW-DF2": -1.55, "r²SCAN+rVV10": -2.02, "optB88-vdW": -1.56, "RPBE": 0.44}, {"member": "Ir(211)", "note": "In DFT 2 of its 5 starts didn't stay whole, and the lowest of those became SiH2OC(CH3)(CHC(CH3)(O))* + H*, so this minimum may be a high and short-lived one, whose energy is no guide to how strongly the face binds it.", "rev-vdW-DF2": -2.82, "r²SCAN+rVV10": -3.33, "optB88-vdW": -2.8, "RPBE": -1.03}, {"member": "IrSi(011)", "rev-vdW-DF2": -1.82, "r²SCAN+rVV10": -2.21, "optB88-vdW": -1.78, "RPBE": -0.04}, {"member": "MnP-type RhSi(011)", "rev-vdW-DF2": -1.9, "r²SCAN+rVV10": -2.13, "optB88-vdW": -2.07, "RPBE": -0.3}, {"member": "Mo(110)", "note": "In DFT 3 of its 5 starts didn't stay whole, and the lowest of those became SiH2OC(CH3)(CHC(CH3)(O))* + H*, so this minimum may be a high and short-lived one, whose energy is no guide to how strongly the face binds it.", "rev-vdW-DF2": -4.38, "r²SCAN+rVV10": -4.87, "optB88-vdW": -4.21, "RPBE": -2.34}, {"member": "Mo(111)", "rev-vdW-DF2": -3.71, "r²SCAN+rVV10": -4.17, "optB88-vdW": -3.63, "RPBE": -1.75}, {"member": "Mo(321)", "note": "In DFT 3 of its 4 starts didn't stay whole, and the lowest of those became SiH2OC(CH3)(CHC(CH3)(O))* + H*, so this minimum may be a high and short-lived one, whose energy is no guide to how strongly the face binds it.", "rev-vdW-DF2": -4.22, "r²SCAN+rVV10": -4.79, "optB88-vdW": -4.04, "RPBE": -2.53}, {"member": "Ni(111)", "note": "In DFT 4 of its 5 starts didn't stay whole, and the lowest of those became SiHOC(CH3)(CHC(CH3)(O))* + 2 H*, so this minimum may be a high and short-lived one, whose energy is no guide to how strongly the face binds it.", "rev-vdW-DF2": -0.81, "r²SCAN+rVV10": -0.98, "optB88-vdW": -0.94, "RPBE": 0.1}, {"member": "NiSi(010)", "rev-vdW-DF2": -3.08, "r²SCAN+rVV10": -3.73, "optB88-vdW": -2.91, "RPBE": -1.01}, {"member": "NiSi(111)", "rev-vdW-DF2": -2.13, "r²SCAN+rVV10": -2.37, "optB88-vdW": -2.25, "RPBE": -0.35}, {"member": "NiSi₂(111)", "rev-vdW-DF2": -1.76, "r²SCAN+rVV10": -1.96, "optB88-vdW": -1.92, "RPBE": -0.32}, {"member": "Pt(111)", "rev-vdW-DF2": -1.2, "r²SCAN+rVV10": -1.61, "optB88-vdW": -1.25, "RPBE": 0.7}, {"member": "PtSi(011)", "rev-vdW-DF2": -2.52, "r²SCAN+rVV10": -2.94, "optB88-vdW": -2.64, "RPBE": -1.07}, {"member": "Rh(111)", "note": "In DFT 1 of its 5 starts didn't stay whole, and the lowest of those became SiHOC(CH3)(CHC(CH3)(O))* + 2 H*, so this minimum may be a high and short-lived one, whose energy is no guide to how strongly the face binds it.", "rev-vdW-DF2": -1.84, "r²SCAN+rVV10": -2.32, "optB88-vdW": -1.84, "RPBE": 0.31}, {"member": "Rh(211)", "rev-vdW-DF2": -2.39, "r²SCAN+rVV10": -2.83, "optB88-vdW": -2.43, "RPBE": -0.66}, {"member": "Ru(10-11)", "note": "In DFT 3 of its 4 starts didn't stay whole, and the lowest of those became acac* + SiH* + 2 H*, so this minimum may be a high and short-lived one, whose energy is no guide to how strongly the face binds it.", "rev-vdW-DF2": -1.14, "r²SCAN+rVV10": -1.37, "optB88-vdW": -1.21, "RPBE": -0.16}, {"member": "ScSi(010)", "rev-vdW-DF2": -3.48, "r²SCAN+rVV10": -3.62, "optB88-vdW": -3.61, "RPBE": -1.71}], "agreement": {"margin": 0.05, "all methods but RPBE": {"on_each_member's_sign": {"agree": 24, "disagree": 0}, "on_each_pair's_order": {"agree": 252, "disagree": 13, "too_close_to_tell": 11}}, "all methods": {"on_each_member's_sign": {"agree": 15, "disagree": 7, "too_close_to_tell": 2}, "on_each_pair's_order": {"agree": 226, "disagree": 34, "too_close_to_tell": 16}}, "r²SCAN+rVV10 against rev-vdW-DF2": {"on_each_member's_sign": {"agree": 24, "disagree": 0}, "on_each_pair's_order": {"agree": 260, "disagree": 7, "too_close_to_tell": 9}, "mean_difference": -0.368, "mean_absolute_difference_as_percent_of_the_mean_size": 16.8, "mean_absolute_difference_in_changes_between_members_as_percent_of_their_mean_size": 14.3}, "optB88-vdW against rev-vdW-DF2": {"on_each_member's_sign": {"agree": 24, "disagree": 0}, "on_each_pair's_order": {"agree": 260, "disagree": 3, "too_close_to_tell": 13}, "mean_difference": -0.0221, "mean_absolute_difference_as_percent_of_the_mean_size": 4.3, "mean_absolute_difference_in_changes_between_members_as_percent_of_their_mean_size": 10.7}, "RPBE against rev-vdW-DF2": {"on_each_member's_sign": {"agree": 15, "disagree": 7, "too_close_to_tell": 2}, "on_each_pair's_order": {"agree": 235, "disagree": 23, "too_close_to_tell": 18}, "mean_difference": 1.71, "mean_absolute_difference_as_percent_of_the_mean_size": 78.3, "mean_absolute_difference_in_changes_between_members_as_percent_of_their_mean_size": 29.4}}}]}